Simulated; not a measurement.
{"formula": "NbSiP", "space_group": "P4/nmm", "property": "relaxed structure and formation energy", "method": {"name": "r²SCAN", "program": "dft", "known_error": "On compounds other than oxides and halides in our tests, it missed measured formation enthalpies by 0.06 eV per atom and volumes by 1.6% on average. Its competing phases and elements may have used any of our builds. Put on one zero, their energies agreed within 0.13 meV per atom in nine of ten, but about one magnetic run in fifty ended in another state."}, "notes": ["A learned potential took the relaxation's first steps, and DFT finished it. No distortion of lower symmetry was looked for, except any that an order of spins or orbitals brings, so the crystal may be unstable against one.", "The hull is built from a list of measured and predicted phases of these elements, in the same method. Most of those were relaxed by a learned potential and then loosely by DFT, which in a few left the potential's cell as it was.", "In our tests the cohesive energies of 22 transition metals missed by 0.4 eV per atom on average, and a compound carries its elements' errors in proportion.", "The states at the Fermi level are averaged over about 0.1 eV.", "The formation energy is relative to bcc Nb, diamond Si and black P (measured enthalpies usually start from red P or else from white P, which lies higher).", "Our list of phases has no other structure of this formula, so none was compared."], "values": {"formation_energy_eV_per_atom": -0.722, "energy_above_hull_meV_per_atom": 16, "cohesive_energy_eV_per_atom": 5.55, "band_gap_eV": 0.0, "states_at_fermi_level_per_eV_per_atom": 0.23, "unenhanced_sommerfeld_coefficient_mJ_per_K2_per_mol_of_atoms": 0.53, "density_g_per_cm3": 5.54, "volume_Å3_per_atom": 15.19, "magnetic_order": "none", "dimensions_of_bonding": 3, "is_polar": false, "nearest_neighbours_Å": {"Si–Si": 2.42, "Nb–P": 2.62}, "neighbours": {"Nb": "5 P (4 at 2.62 and 1 at 2.67 Å), 4 Si at 2.67 Å and 4 Nb at 3.43 Å", "Si": "4 Si at 2.42 Å and 4 Nb at 2.67 Å", "P": "5 Nb (4 at 2.62 and 1 at 2.67 Å) [PNb₅ square pyramid]"}, "lowest_mixture_of_other_formulas": [{"formula": "NbP", "space_group": "I4_1md", "share_of_atoms": 0.667, "formation_energy_eV_per_atom": -1.107, "structure_is_from": "the Materials Project"}, {"formula": "Si", "share_of_atoms": 0.333}], "energy_above_that_mixture_meV_per_atom": 16}, "structure": {"origin_choice": 2, "cell": {"a": 3.429, "c": 7.753}, "sites": [["Nb", "2c", 0.25, 0.25, 0.2641], ["Si", "2a", 0.75, 0.25, 0], ["P", "2c", 0.25, 0.25, 0.6079]], "relaxed_in": "r²SCAN", "before_relaxation": {"source": "a calculated one from the Alexandria database", "space_group": "P4/nmm", "origin_choice": 2, "cell": {"a": 3.433, "c": 7.798}, "sites": [["Nb", "2c", 0.25, 0.25, 0.2639], ["Si", "2a", 0.75, 0.25, 0], ["P", "2c", 0.25, 0.25, 0.6051]]}}, "notes_on_the_results": {"notes": ["Through its 5 P, Nb shares edges with 8 Nb, and corners with 4 Nb (Nb–P–Nb 135°). That count leaves out Si.", "The relaxed crystal is itself among the listed phases, one built by analogy with a form of NbSiAs.", "No lower state came from starting with parallel spins.", "It has no gap, as the valence and conduction bands overlap, by at least 0.66 eV."]}, "run_times": {"relaxation_and_ground_state": ["The learned potential PET-MAD, first guess at the structure, which DFT may not use (6 atoms): 8 s on 4 vCPUs (Intel Xeon).", "r²SCAN single point, 5 runs (6 atoms): from 6 s (100 k-points, spin-polarised) to 8 s (384 k-points, spin-polarised, light settings) on 4 vCPUs (AMD EPYC), summing to 36 s.", "r²SCAN relaxation (6 atoms, 432 k-points, 6 steps): 12 s on 4 vCPUs (AMD EPYC).", "r²SCAN single point with band energies, 3 runs (6 atoms, 486 k-points): from 7 s (bands at 31 k-points) to 13 s (bands at 234 k-points) on 4 vCPUs (AMD EPYC), summing to 28 s.", "r²SCAN single point with band energies (6 atoms, 486 k-points, bands at 681 k-points): 8 s on 16 vCPUs (AMD EPYC).", "Together these used 7.7 vCPU-minutes."]}}